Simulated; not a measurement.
{"formula": "SrBi2Ta2O9", "space_group": "Cmc2_1", "property": "refractive index and optical absorption", "method": {"name": "r²SCAN by independent particles, moved to HSE06's gap, without excitons, local fields, phonons or spin–orbit coupling", "program": "dft", "known_error": "In our tests on 54 crystals with direct gaps over 1.2 eV, it missed the refractive index measured below the gap by 3% on average, while Abbe numbers were about a quarter too high, and absorption near the edge was often only half the measured."}, "notes": ["If p, d or f levels of Bi form a band edge, spin–orbit coupling mixes them, which can brighten a weak or forbidden transition, though not one that parity forbids, and can shrink the spread between polarisations.", "The onsets share the error of HSE06's gap. In our tests on 25 oxides of early transition metals to which it gave 2 to 4 eV, HSE06 missed the measured gap, mostly an edge of absorption, by 0.4 eV on average, and was usually too wide.", "Coordinates of k are in the reciprocal axes of the conventional cell."], "structure": {"cell": {"a": 25.135, "b": 5.552, "c": 5.558}, "sites": [["Sr", "4a", 0, 0.2479, 0], ["Bi", "8b", 0.1999, 0.2819, 0.0868], ["Ta", "8b", 0.0833, 0.2521, 0.497], ["O", "4a", 0, 0.2068, 0.4828], ["O", "8b", 0.0675, 0.491, 0.7453], ["O", "8b", 0.0836, 0.0133, 0.2252], ["O", "8b", 0.1567, 0.3169, 0.4772], ["O", "8b", 0.2502, 0.0203, 0.2955]], "relaxed_in": "r²SCAN", "starting_structure": "a measured one from the Crystallography Open Database"}, "values": {"refractive_index_at_long_wavelengths": 2.2, "electronic_permittivity": 4.85, "refractive_index_at_589_nm": 2.27, "refractive_index_at_589_nm_by_polarisation": {"along a": 2.26, "along b": 2.27, "along c": 2.27}, "birefringence_at_long_wavelengths": 0.018, "birefringence_at_589_nm": 0.02, "abbe_number": 26, "onset_of_direct_absorption_at_1_per_μm_eV": 4.49, "onset_above_band_gap_eV": 0.72, "onset_of_direct_absorption_at_10_per_μm_eV": 5.06, "direct_absorption_at_589_nm_per_μm": 0, "efficiency_of_an_ideal_solar_cell_0.5_μm_thick_by_direct_absorption_percent": 0.0}, "measured": ["Measured: electronic permittivity 5.3.", "Measured on SrBi2Ta2O9 (Cmc21): refractive index 2.25 (film, at 1064 nm)."], "ground_state": {"method": "r²SCAN", "program": "dft", "energy_above_hull_meV_per_atom": 0, "magnetic_order": "none"}, "notes_on_the_results": {"notes": ["Every transition is moved up by 0.83 eV, which makes the least direct gap 3.78 eV, as in HSE06. That is also its band gap, to within 0.02 eV.", "The transition across r²SCAN's least direct gap, at the zone-boundary point k = (1, 0, 0), is forbidden or nearly so: its Kane energy 2|p|²/m is under 0.01 eV. The first transition at that point whose mean Kane energy is 1 eV or more lies 0.73 eV higher.", "Direct absorption that is under 1 per μm, but can still matter in a thick piece, begins at the least direct gap of 3.78 eV.", "Some polarisation reaches 1 per μm at 4.46 eV, and at 4.73 eV all of them do, a spread of 0.27 eV. By axis, it is first reached at 4.51 eV along a, 4.46 eV along b and 4.73 eV along c.", "Up to 11 eV, the mean ε₂, smoothed, has a peak of 7.9 at 6.8 eV.", "The remaining notes are on the crystal's structure and ground state.", "Without spin–orbit coupling, a wide gap in r²SCAN of an oxide of Bi is typically within about 10% of the measured edge of absorption."]}, "run_times": {"this_property": ["HSE06 single point (28 atoms, 36 k-points): 96 s on 16 vCPUs (AMD EPYC).", "r²SCAN single point with independent-particle optics, 2 runs (28 atoms, 48 k-points): 42 s (1 k-point for the optics, 74 empty bands) and 16 min (114 empty bands) on 4 vCPUs.", "Together these used 94 vCPU-minutes."]}}